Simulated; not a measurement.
{"fragment": "CH3CH2CHCH2", "formula": "C4H8", "face": "Rh(211)", "about": "Part of a network of reactions for the thermal atomic layer deposition of Rh on itself. The slab was cut from the crystal at rev-vdW-DF2's lattice (a = 3.811 Å), and is 8.4 Å thick, with its lowest 50% of atoms held. It has (111) terraces three atoms wide, between (100) steps. In rev-vdW-DF2's tests of this slab with Cl, CO and an adatom, a finer k-mesh than the energies' moved an energy of adsorption by up to 0.02 eV (1.3%), a wider cell (where the site was the same) by 0.006 eV (0.4%), and more held layers by 0.03 eV (1.7%), where the percentages are of those energies' mean size. The clean slab has no moment in rev-vdW-DF2, but r²SCAN+rVV10 has a magnetic state that is 2 meV an atom lower, which isn't used.", "method": "Plane-wave PAW DFT. rev-vdW-DF2 made the structures and vibrations, from starts that learned potentials proposed, and r²SCAN+rVV10, optB88-vdW and RPBE are single points on those structures. optB88-vdW is close kin to rev-vdW-DF2, so their agreement shows little, and RPBE has no dispersion, so it binds large fragments too weakly. A star marks what is adsorbed. Each fragment is alone in its cell on a clean face, where a film that grows is crowded and rough. Energies are electronic, with no zero-point energy unless they say so. The slab is Rh72, with its lowest 36 atoms held, in a cell of 1.07 nm² by 25 Å, with a dipole correction. Its k-mesh is 2×2 shifted for structures and 3×3 for energies, which are extrapolated from a Gaussian smearing of 0.2 eV. Each energy had a search for lower electronic states. rev-vdW-DF2's also tested for a magnet, and the other methods have spin only where it found one. Free molecules and solids were relaxed in rev-vdW-DF2 too, in cells and meshes of their own, and each method has one cutoff for them and the slab. Atoms count as bonded within 1.22 times the sum of their covalent radii plus 0.1 Å, and hollows of different stacking aren't told apart. Wavenumbers are with the slab held still, so by the reduced mass the stretch of a bond to one of its atoms is too low, by up to about half where that atom is much the lighter.", "search": "The learned potential PET-MAD relaxed 112 starts, which were made by docking it at random sites. It then tried 64 changes to the lowest. Another learned potential relaxed 144 more starts. DFT relaxed 5 of the proposed structures.", "known_errors": ["Against 9 binding energies of H, O and small molecules on Ru, Rh and Ir, derived from measurements, the mean absolute error was 0.33 eV (29% of the mean size) in rev-vdW-DF2, 0.49 (43%) in r²SCAN+rVV10, 0.33 (29%) in optB88-vdW and 0.29 (25%) in RPBE. In rev-vdW-DF2, all of them were too strong. RPBE's error is mostly that of NH₃ and two alkanes, which it binds too weakly or not at all. In rev-vdW-DF2, 7 differences between them of over 0.2 eV (0.61 on average) were 25% off, and 100% had the right sign. So rev-vdW-DF2 missed our pass mark (0.2 eV and 25%, with differences under 50% off and 85% right in sign). Trends between faces are barely tested. No measured case had a halogen, a precursor or a large ligand, or was on Mo or a compound.", "A random 75 early fragments were searched again, about three times as hard and from another seed. In rev-vdW-DF2 that found a state over 0.1 eV lower (3% of a mean formation energy) in 6 of them, by at most 0.8 eV. The larger ones among them had had about 50 to 65 starts on PET-MAD, where later ones have 112."], "adsorption_energy_eV": {"reaction": "CH3CH2CHCH2(g) → CH3CH2CHCH2*", "rev-vdW-DF2": -1.79, "r²SCAN+rVV10": -2.13, "optB88-vdW": -1.73, "RPBE": -0.69, "range": "1.44 eV, 91% of their mean size (0.40 eV without RPBE)", "signs": "agree"}, "formation_energy_eV": {"reaction": "4 CH4(g) → CH3CH2CHCH2* + 4 H2(g)", "rev-vdW-DF2": 1.68, "r²SCAN+rVV10": 1.76, "optB88-vdW": 1.7, "RPBE": 3.14, "range": "1.46 eV, 71% of their mean size (0.08 eV without RPBE)", "signs": "agree"}, "desorption": {"about": "Whole, by detailed balance with an ideal gas, assuming that every collision sticks with no barrier, on 15 sites a nm². It may react sooner. The adsorbate's atoms vibrate harmonically on a rigid slab, with imaginary modes and those under 50 cm⁻¹ raised to that, which understates the entropy of what is loosely bound.", "°C": [200, 300, 400], "rev-vdW-DF2_zero_point_change_on_adsorbing_eV": -0.02, "free_energy_of_adsorption_at_10_Pa_eV": {"rev-vdW-DF2": [-0.49, -0.22, 0.05], "r²SCAN+rVV10": [-0.83, -0.56, -0.29], "optB88-vdW": [-0.44, -0.17, 0.1], "RPBE": [0.6, 0.87, 1.14]}, "log10_rate_constant_per_s": {"rev-vdW-DF2": [-1.2, 2.0, 4.3], "r²SCAN+rVV10": [-4.9, -1.0, 1.7], "optB88-vdW": [-0.7, 2.5, 4.7], "RPBE": [10.4, 11.7, 12.5], "range": [15.3, 12.7, 10.8], "range_without_RPBE": [4.2, 3.5, 3.0]}}, "in_rev-vdW-DF2": {"bonded": "C to 2 Rh; C to 1 Rh; H to 1 Rh", "bonds_to_the_slab_Å": {"C1–Rh(s)": [2.21, 2.33], "C4–Rh(s)": [2.11], "H12–Rh(s)": [1.97]}, "own_bonds_Å": {"C1–C4": 1.43, "C4–C6": 1.51, "C6–C9": 1.53}, "bader_charge_e": -0.07, "bader_charges_e": {"C1": -0.19, "C4": -0.07, "C6": 0.07, "C9": -0.01}, "work_function_eV": {"clean": 5.15, "with_it": 4.36}, "d_band_centre_of_the_bonded_atoms_when_clean_eV": -1.59, "largest_move_of_a_slab_atom_Å": 0.08, "wavenumbers_cm-1": "40 74 97 112 160 281 351 400 425 480 700 748 838 865 951 981 1014 1020 1152 1163 1221 1272 1297 1329 1394 1406 1418 1484 2572 2650 2891 2952 2963 2989 3000 3041", "poses_and_their_eV_above_it_on_the_structures_mesh": [["C to 2 Rh; C to 1 Rh; H to 1 Rh", 0.0], ["C to 2 Rh; H to 1 Rh; C to 1 Rh", 0.01], ["C to 2 Rh; C to 1 Rh", 0.01], ["C to 1 Rh (×2)", 0.06]], "structure_Å": "C1 0.00 0.00 1.85; H2 -0.72 -0.66 2.34; H3 -0.30 1.09 1.87; C4 1.39 -0.27 2.05; H5 2.09 0.58 1.94; C6 1.84 -1.32 3.04; H7 1.97 -0.82 4.02; H8 1.03 -2.07 3.17; C9 3.14 -2.03 2.67; H10 3.60 -2.55 3.53; H11 3.89 -1.34 2.26; H12 2.93 -2.89 1.96; Rh(s) 0.96 -0.88 0.08; Rh(s) -1.15 0.88 0.03; Rh(s) 3.07 -2.56 0.02"}, "run_times": ["a search for a fragment's poses with the learned potential PET-MAD (84 atoms): 683 s on 16 vCPUs (Intel Xeon).", "relaxations with a learned potential, and not DFT (84 atoms): 33 s on one shared H100.", "rev-vdW-DF2 relaxation of a slab, 6 runs (72 to 84 atoms): 34 to 301 s each on 16 vCPUs (AMD EPYC, Intel Xeon).", "rev-vdW-DF2 single point on a slab, with a search for lower electronic states, 3 runs (72 to 84 atoms): 25 to 363 s each on 16 vCPUs (AMD EPYC).", "r²SCAN+rVV10 single point on a slab, with a search for lower electronic states, 2 runs (72 to 84 atoms): 122 to 212 s each on 16 vCPUs (AMD EPYC).", "optB88-vdW single point on a slab, with a search for lower electronic states, 2 runs (72 to 84 atoms): 38 to 66 s each on 16 vCPUs (AMD EPYC).", "RPBE single point on a slab, with a search for lower electronic states, 2 runs (72 to 84 atoms): 29 to 49 s each on 16 vCPUs (AMD EPYC).", "rev-vdW-DF2 force constants of an adsorbate by finite differences in the DFT code, 2 runs (84 atoms): 600 to 1,484 s each on 16 vCPUs (AMD EPYC, Intel Xeon)."]}